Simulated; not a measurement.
{"formula": "YAl3N4", "space_group": "Cm", "property": "point defect", "of": {"defect": "interstitial Fe"}, "method": {"name": "HSE06 supercell at one k-point, with the atoms relaxed from where r²SCAN left them after a search in PBEsol, and corrected for its size", "program": "VASP 6.6.1, with our DFT code for the band gap and the permittivities, and pydefect 0.10.1 for the correction", "known_error": "Twelve levels of V to Ni in five semiconductors, none an oxide or halide, lay 0.2 eV too near the valence band on average and up to 0.75; those tests had no relaxation in the hybrid. This method failed a later check on impurities of many sorts, though it would have passed without the cases in Ge. It missed 11 of 52 measured levels, and we allowed at most a fifth. With each missed one put at a band edge, it was off by 17% of the gap on average, and a guess of mid-gap by 24%. That leaves out 54 more, which it hadn't settled or hadn't been run for. Of the 33 in hosts other than Ge it missed 2, and was off by 9%, against that guess's 24%."}, "notes": ["Charges from +4 to −4 were calculated, in a supercell of 72 atoms whose images lie 9.8 Å apart. There, at one mean-value k-point, away from Γ, VASP relaxed 107 defect structures with PBEsol, and then, with r²SCAN, the best at each charge that the defect held. A relaxation stops, often at its first step in the second functional, once it is predicted to gain under 4 meV more in the first or 8 meV in the second, and that gain is counted. One that runs out of steps may have up to 50 meV left. The size correction (after Kumagai and Oba) uses a static permittivity of 9.6 to 11.5 by axis.", "VASP then relaxed the perfect cell and ten of the defect's structures in HSE06, on the same lattice. The perfect cell's atoms moved by up to 0.01 Å, which gained 0.02 eV, and the defect's structures were given the same moves beforehand. The valence-band top is the perfect cell's highest level, moved by r²SCAN's step from its k-point to the true top. The gap of 3.74 eV is HSE06's by our DFT code on r²SCAN's structure, plus the 0.03 eV by which relaxing widened it at the cell's k-point.", "Only its likeliest places were calculated, so a lower one may have been missed.", "The remaining notes are on the crystal's structure and ground state.", "The gap in r²SCAN is typically 20 to 30% too narrow, by our tests."], "caution": "Some of these results are doubtful; see the notes after them.", "values": {"stable_charges": null, "transition_levels": null}, "structure": {"cell": {"a": 11.845, "b": 3.27, "c": 5.734, "beta": 118.32}, "sites": [["Y", "2a", 0, 0, 0], ["Al", "2a", 0.236, 0, 0.8851], ["Al", "2a", 0.4981, 0, 0.4855], ["Al", "2a", 0.7509, 0, 0.4139], ["N", "2a", 0.0531, 0, 0.6809], ["N", "2a", 0.3038, 0, 0.2897], ["N", "2a", 0.5733, 0, 0.2668], ["N", "2a", 0.7878, 0, 0.784]], "relaxed_in": "r²SCAN", "starting_structure": "an ordered model of a disordered alloy, made by putting other elements into a structure from the Materials Project or the Crystallography Open Database and relaxing it with the learned potential PET-OMat"}, "ground_state": {"method": "r²SCAN", "program": "our DFT code", "energy_above_hull_meV_per_atom": 276, "magnetic_order": "none"}, "notes_on_the_results": {"notes": ["The defect's levels aren't settled, since at a charge of +4 the whole cell rearranged. Started from the same rearrangement, the perfect supercell gains nothing that matters in PBEsol, so the rearrangement is the defect's own, and reaches too far for this cell. The study goes on without counting those runs of the defect, so none of the numbers below is settled.", "Its levels in HSE06 aren't settled, since not every run finished soundly.", "Counting from the valence-band top, the study from r²SCAN's energies, in HSE06's gap of 3.71 eV on r²SCAN's structure, has (+3/+2) at 0.76 eV; (+2/−1) at 2.58 eV; (−1/−3) at 3.52 eV.", "These further numbers aren't settled. Another state at a charge of +4 isn't counted, since the whole cell rearranged before the hybrid's own relaxation. If it is counted, then by HSE06's own states, at +4, +3, +2, +1, 0, −1, −3 and −4, (+4/+3) lies 0.34 eV above the valence-band top, (+3/+2) lies 0.54 eV above the valence-band top, (+2/−1) lies 1.16 eV below the conduction-band bottom and (−1/−3) lies 0.42 eV below the conduction-band bottom.", "No functional gave this defect settled charges or levels, so there are none to compare."]}, "run_times": {"this_property": ["Our DFT code, r²SCAN single point (8 atoms, 96 k-points): 4 s on 4 vCPUs (AMD EPYC).", "Our DFT code, HSE06 single point with band energies (8 atoms, 108 k-points, bands at 3 k-points): 39 s on 16 vCPUs (AMD EPYC).", "Our DFT code, r²SCAN single point with band energies (8 atoms, 225 k-points, bands at 4 k-points): 8 s on 4 vCPUs (AMD EPYC).", "Our DFT code, r²SCAN DFPT Γ-point phonons, permittivity and Born charges with their ground state (8 atoms, 96 k-points, further k-points of its own for the field's response): 10 s on 16 vCPUs (AMD EPYC).", "pydefect, finite-size charge corrections, 116 runs: 2 to 4 s each on 4 vCPUs (AMD EPYC), summing to 5.1 min.", "Its runs, timed or not, include those on the perfect crystal, and the semilocal search for the defect's structures."]}}